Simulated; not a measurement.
{"formula": "WMoSeS3", "space_group": "P3m1", "property": "Seebeck coefficient against doping and temperature", "of": {"carriers": "electrons"}, "method": {"name": "Boltzmann equation at a constant relaxation time, on HSE06's bands with spin–orbit coupling, as our own script fitted them to its levels and r²SCAN's", "program": "The DFT code and BoltzTraP2 26.3.1", "known_error": "In our tests on 16 doped crystals with gaps under 1 eV in r²SCAN, it missed 66 measured coefficients by 20 μV/K in the median, and nine in ten by under 70. Our checks add no k-points between the lines that a note describes, so a value can occasionally be off by several times what they show, above all where many bands cross near an edge, as in a supercell."}, "notes": ["Each mass is that of one parabolic band with as many electrons and the same conductivity or Seebeck coefficient. Those are of the electrons alone, and count the undoped crystal's own among them.", "While one sign of carrier conducts, the coefficient depends on how the relaxation time changes with energy, and not on its length. The second set of values has scattering in proportion to the density of states, which in doped crystals missed measurements by more, nearly always falling short, and sometimes had the wrong sign.", "Doping only moves the Fermi level in the static crystal's bands, which is crude at 10²¹ per cm³. Phonon drag and polarons are left out, and whether the crystal can be so doped or so heated isn't calculated."], "caution": "Some of these results are doubtful; see the notes after them.", "structure": {"cell": {"a": 3.201, "c": 25.276}, "sites": [["W", "1a", 0, 0, 0], ["W", "1b", "1/3", "2/3", 0.2461], ["Mo", "1a", 0, 0, 0.4917], ["Mo", "1b", "1/3", "2/3", 0.7455], ["Se", "1a", 0, 0, 0.6784], ["Se", "1a", 0, 0, 0.8125], ["S", "1a", 0, 0, 0.1847], ["S", "1a", 0, 0, 0.3075], ["S", "1b", "1/3", "2/3", 0.0614], ["S", "1b", "1/3", "2/3", 0.4305], ["S", "1b", "1/3", "2/3", 0.5529], ["S", "1b", "1/3", "2/3", 0.9386]], "relaxed_in": "r²SCAN+rVV10", "starting_structure": "a calculated one from the Alexandria database"}, "values": {"net_doping_per_cm3": [1e+18, 1e+19, 1e+20, 1e+21], "seebeck_coefficient_microvolt_per_K": {"300 K": [-462, -266, -84, -58], "600 K": [-531, -333, -143, -90], "900 K": [-575, -391, -205, -116]}, "seebeck_coefficient_with_scattering_by_density_of_states_microvolt_per_K": {"300 K": [-439, -247, -76, 19], "600 K": [-510, -312, -118, 31], "900 K": [-536, -346, -148, 14]}, "seebeck_coefficient_by_axis_microvolt_per_K": {"a": {"300 K": [-462, -266, -84, -58], "600 K": [-531, -333, -143, -89], "900 K": [-575, -390, -204, -113]}, "c": {"300 K": [null, null, null, null], "600 K": [null, null, null, null], "900 K": [null, null, null, null]}}, "conductivity_over_relaxation_time_1e18_per_ohm_m_s": {"300 K": [0.049, 0.49, 4.5, 31], "600 K": [0.045, 0.45, 4.2, 29], "900 K": [0.041, 0.4, 3.8, 27]}, "conductivity_over_relaxation_time_by_axis_1e18_per_ohm_m_s": {"a": {"300 K": [0.074, 0.73, 6.7, 45], "600 K": [0.067, 0.67, 6.3, 43], "900 K": [0.062, 0.6, 5.7, 40]}, "c": {"300 K": [null, null, null, null], "600 K": [null, null, null, null], "900 K": [null, null, null, null]}}, "undoped_seebeck_coefficient_microvolt_per_K": {"600 K": -204, "900 K": -131}, "undoped_seebeck_coefficient_with_scattering_by_density_of_states_microvolt_per_K": {"600 K": -396, "900 K": -292}, "undoped_seebeck_coefficient_by_axis_microvolt_per_K": {"a": {"600 K": -222, "900 K": -149}, "c": {"600 K": 1122, "900 K": 789}}, "undoped_conductivity_over_relaxation_time_1e18_per_ohm_m_s": {"600 K": 0.00013, "900 K": 0.0074}, "undoped_conductivity_over_relaxation_time_by_axis_1e18_per_ohm_m_s": {"a": {"600 K": 0.0002, "900 K": 0.011}, "c": {"600 K": 5.4e-06, "900 K": 0.00044}}, "undoped_carriers_of_each_sign_per_cm3": {"600 K": 1800000000000000.0, "900 K": 1.1e+17}, "fermi_level_above_the_conduction_band_bottom_eV": {"300 K": [-0.08, -0.02, 0.08, 0.4], "600 K": [-0.21, -0.09, 0.07, 0.38], "900 K": [-0.36, -0.18, 0.03, 0.34]}, "conductivity_mass_in_electron_masses": {"300 K": [0.57, 0.58, 0.63, 0.92], "600 K": [0.63, 0.63, 0.67, 0.96], "900 K": [0.7, 0.7, 0.74, 1.0]}, "seebeck_mass_in_electron_masses": {"300 K": [0.78, 0.77, 0.63, 2.0], "600 K": [0.67, 0.66, 0.61, 1.6], "900 K": [0.7, 0.7, 0.72, 1.4]}, "highest_power_factor_over_relaxation_time_1e10_W_per_m_K2_s": {"300 K": 10, "600 K": 24, "900 K": 37}, "doping_at_that_power_factor_per_cm3": {"300 K": 1e+21, "600 K": 1e+21, "900 K": 1e+21}, "seebeck_coefficient_at_that_power_factor_microvolt_per_K": {"300 K": -58, "600 K": -90, "900 K": -116}, "with_a_coefficient_of_at_least_100_microvolt_per_K": {"highest_power_factor_over_relaxation_time_1e10_W_per_m_K2_s": {"300 K": 4.4, "600 K": 8.7}, "doping_at_that_power_factor_per_cm3": {"300 K": 3e+19, "600 K": 7e+19}, "seebeck_coefficient_at_that_power_factor_microvolt_per_K": {"300 K": -165, "600 K": -167}}, "gap_of_these_bands_eV": 1.08}, "ground_state": {"method": "r²SCAN+rVV10", "program": "dft", "energy_above_hull_meV_per_atom": 10, "magnetic_order": "none"}, "notes_on_the_results": {"notes": ["The bands are r²SCAN's, corrected by a fit to HSE06's own levels at 47 k-points. Near the edges the fit misses a point that is left out of it by about 6 meV, on average.", "The bands have a gap of 1.08 eV, against a gap of 0.76 eV in r²SCAN with spin–orbit coupling.", "The sums count the calculated bands' states within 1.2 eV of the band edges, with BoltzTraP2's limit on the Fermi function's argument (fd._FD_XMAX) set to 60. For the second set, our script finds the mean squared velocity at each energy in bins of 0.005 meV, on up to eight randomly shifted k-meshes.", "BoltzTraP2 interpolated the bands from 516 k-points that symmetry leaves distinct, and misses further points near the edges by about 1 meV. The crystal's lattice planes lie up to 25.3 Å apart, so each k-point near a band edge was put on a line of 16 across the zone, at right angles to those planes. As a check, the sums were repeated with lines of half as many, and with a Fourier series that is smoother from one line to the next, each time with other random shifts. That changes the given tables of Seebeck coefficients and conductivities by 4% or less, with a coefficient's size taken as at least 86 μV/K and at most 500. Any that it changes by over 5%, or doesn't give, is null, as is an axis's coefficient wherever its conductivity is. So is any mass or power factor that rests on one, or itself changes by over 10%, or whose best doping isn't settled. The values along an axis are null wherever it conducts under 2% as well as the best, since the fit's errors of a few meV can exceed the bands' own dispersion along it.", "The undoped crystal's own electrons and holes change the coefficient by 10 μV/K or more up to 10¹⁸ per cm³ at 900 K, and the second set's often at heavier doping and lower temperature too. Those values hang on the gap, and on giving electrons and holes the same relaxation time.", "The undoped values hang on the gap, and the coefficient above all on the assumption that electrons and holes have the same relaxation time. At 600 K they hold only for a perfect crystal, since a real one's defects can outnumber so few carriers. At 300 K so few carriers cross the gap that they aren't given.", "The values without an axis are for grains of all orientations side by side. It can conduct under 5% as well along c as it does at best, so the coefficient there is of little use, and a few carriers of the other sign can set it.", "The highest power factor is sought among the dopings of 10¹⁷ to 10²¹ per cm³ that give the coefficient the carriers' own sign, and leave the Fermi level within 0.5 eV of the gap. At 300, 600 and 900 K it is still rising at one of those limits. At 300 and 600 K its coefficient is under 100 μV/K in size, so the carriers' own conduction of heat would leave a poor thermoelectric.", "The remaining notes are on the crystal's structure and ground state.", "At its size, the gap in r²SCAN+rVV10 is typically 20 to 40% too narrow, by our tests, and can be under half the real one."]}, "run_times": {"this_property": ["r²SCAN single point, 2 runs (12 atoms): 10 s (49 k-points) and 19 s (225 k-points) on 4 vCPUs (AMD EPYC).", "r²SCAN single point with band energies (12 atoms, 144 k-points, bands at 122 k-points): 15 s on 16 vCPUs (AMD EPYC).", "r²SCAN single point with band energies, 2 runs (12 atoms, 144 k-points): 19 s (bands at 21 k-points) and 24 s (bands at 38 k-points) on 4 vCPUs (AMD EPYC).", "r²SCAN+SOC single point with band energies, 4 runs (12 atoms, 144 k-points): from 13 s (bands at 5 k-points) to 46 s (bands at 52 k-points) on 16 vCPUs (AMD EPYC), summing to 95 s.", "Gaussian-process model of a hybrid's correction to the bands, 4 runs: 1 to 2 s each on 4 vCPUs (Intel Xeon), summing to 6 s.", "HSE06+SOC single point with band energies, 3 runs (12 atoms, 25 k-points, light settings): from 4.0 min (bands at 12 k-points) to 5.4 min (bands at 18 k-points) on 16 vCPUs (AMD EPYC), summing to 14 min.", "r²SCAN+SOC single point with band energies, 5 runs (12 atoms, 144 k-points): from 88 s to 2.6 min (both of those: bands at 93 k-points) on 16 vCPUs (Intel Xeon), summing to 9.5 min.", "BoltzTraP2, band interpolation and Boltzmann transport, 3 runs (12 atoms, 20 bands): from 30 s (264 irreducible k-points) to 1.8 min (516 irreducible k-points) on 4 vCPUs (AMD EPYC), summing to 3.9 min.", "Together these used 7.0 vCPU-hours."]}}